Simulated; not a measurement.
{"formula": "VBr2·2H2O", "space_group": "C2/m", "property": "phonon spectrum", "method": {"name": "harmonic phonons by finite displacements in r²SCAN+U+rVV10", "program": "Our DFT code for the forces and phonopy 4.13 for the dynamical matrices, with our own scripts for the force constants, their interpolation and the sums", "known_error": "In our tests of r²SCAN, 11 of 136 crystals with a measured structure had an imaginary mode, and in 7 crystals whose lowest mode was at 20i to 73i cm⁻¹, VASP's lay within 9 cm⁻¹ of it. Those tests had phonopy's usual interpolation, and not this one, which hasn't been tested against measurement. It's least sure for the softest sound waves, which it can make too stiff or too soft, above all in layers, chains or molecules."}, "notes": ["The force constants are from frozen waves at 6 distinct wavevectors, on a superlattice that is at least 7 Å across.", "The LO–TO splitting is from Born charges and ε∞ found by perturbation theory in our DFT code with PBEsol+U, on the crystal as relaxed in PBEsol+U, with a U of 2.4 eV on V, so the longitudinal modes and the highest frequency are less sure than the rest.", "The optical frequencies at Γ are without the shift of the longitudinal modes.", "The zone's boundary is listed only where a wave doubles the cell.", "A negative frequency is an imaginary one.", "Wavevectors q are in the reciprocal axes of the conventional cell.", "The remaining notes are on the crystal's structure and ground state.", "In our tests on oxides, the gap in r²SCAN with a U missed measured ones by 0.5 eV on average, and was about as often too wide as too narrow.", "r²SCAN+U+rVV10 can choose the wrong magnetic order, or give one to a crystal that really has none."], "caution": "Some of these results are doubtful; see the notes after them.", "structure": {"cell": {"a": 7.553, "b": 8.934, "c": 3.749, "beta": 97.33}, "sites": [["V", "2a", 0, 0, 0], ["O", "4g", 0, 0.2363, 0], ["H", "8j", 0.0805, 0.3008, 0.1541], ["Br", "4i", 0.2497, 0, 0.5577]], "relaxed_in": "r²SCAN+U+rVV10 (U = 1 eV on V)", "starting_structure": "a calculated one from the Alexandria database"}, "values": {"has_imaginary_modes": true, "most_imaginary_frequency_cm-1": -33, "most_imaginary_at": "Γ", "highest_frequency_cm-1": 3678, "optical_frequencies_at_gamma_cm-1": [-33, 95, 111, 116, 146, 150, 167, 182, 187, 232, 271, 293, 385, 395, 459, 485, 588, 610, 1613, 1634, 3548, 3553, 3599, 3617], "highest_longitudinal_frequency_at_gamma_cm-1": 3678, "frequencies_at_zone_boundary_cm-1": {"q = (1, 0, 1/2)": [-29, 54, 71, 78, 117, 119, 127, 138, 145, 166, 187, 207, 232, 291, 353, 375, 391, 439, 457, 592, 620, 1613, 1631, 3548, 3567, 3599, 3617], "q = (1, 0, 0)": [27, 61, 70, 93, 98, 116, 119, 122, 152, 153, 170, 201, 218, 249, 338, 367, 426, 445, 475, 562, 612, 1622, 1642, 3553, 3589, 3599, 3623], "q = (1/2, 1/2, 0)": [27, 32, 45, 83, 110, 117, 117, 133, 137, 175, 176, 212, 251, 259, 300, 382, 434, 457, 460, 584, 611, 1622, 1629, 3557, 3558, 3599, 3645], "q = (1/2, 1/2, 1/2)": [40, 62, 78, 95, 112, 123, 124, 135, 139, 172, 176, 208, 236, 314, 325, 373, 415, 435, 455, 590, 606, 1618, 1625, 3551, 3563, 3599, 3619], "q = (0, 0, 1/2)": [54, 75, 81, 106, 111, 117, 126, 126, 148, 151, 176, 217, 242, 287, 373, 379, 416, 430, 439, 577, 608, 1618, 1626, 3548, 3563, 3599, 3624]}, "dispersion_cm-1": {"(ζ, 0, 0)": {"ζ = 0": [-33, 0, 0, 0, 111, 116, 126, 146, 150, 167, 186, 215, 255, 293, 311, 385, 395, 459, 485, 588, 610, 1613, 1634, 3548, 3553, 3599, 3666], "ζ = 1/2*": [33, 36, 55, 61, 110, 112, 126, 136, 140, 160, 185, 219, 246, 254, 317, 383, 431, 457, 461, 581, 611, 1616, 1635, 3548, 3563, 3601, 3648], "ζ = 1": [27, 61, 70, 93, 98, 116, 119, 122, 152, 153, 170, 201, 218, 249, 338, 367, 426, 445, 475, 562, 612, 1622, 1642, 3553, 3589, 3599, 3623]}, "(0, ζ, 0)": {"ζ = 0": [-33, 0, 0, 0, 95, 111, 116, 146, 165, 167, 182, 187, 232, 271, 293, 385, 403, 460, 485, 588, 610, 1630, 1634, 3553, 3599, 3602, 3617], "ζ = 1/2*": [14, 39, 48, 66, 92, 115, 120, 136, 157, 164, 175, 187, 232, 254, 319, 373, 417, 454, 480, 581, 607, 1626, 1637, 3552, 3596, 3596, 3622], "ζ = 1": [27, 61, 70, 93, 98, 116, 119, 122, 152, 153, 170, 201, 218, 249, 338, 367, 426, 445, 475, 562, 612, 1622, 1642, 3553, 3589, 3599, 3623]}, "(0, 0, ζ)": {"ζ = 0": [-33, 0, 0, 0, 111, 116, 117, 146, 150, 167, 186, 215, 241, 288, 293, 385, 395, 459, 485, 588, 614, 1613, 1634, 3548, 3553, 3599, 3640], "ζ = 1/4*": [36, 49, 52, 76, 111, 121, 125, 138, 140, 159, 186, 224, 241, 293, 313, 383, 413, 448, 458, 584, 610, 1615, 1629, 3547, 3558, 3598, 3632], "ζ = 1/2": [54, 75, 81, 106, 111, 117, 126, 126, 148, 151, 176, 217, 242, 287, 373, 379, 416, 430, 439, 577, 608, 1618, 1626, 3548, 3563, 3599, 3624]}}, "density_of_states": {"bin_width_cm-1": 200, "percent_of_modes": [41, 19, 14, 4, 0, 0, 0, 0, 7, 0, 0, 0, 0, 0, 0, 0, 0, 11, 4], "percent_imaginary": 0.2}, "mean_frequency_cm-1": null, "zero_point_energy_meV_per_atom": null, "vibrational_entropy_J_per_K_mol_atoms": null, "isochoric_heat_capacity_J_per_K_mol_atoms": null}, "ground_state": {"method": "r²SCAN+U+rVV10", "program": "our DFT code", "energy_above_hull_meV_per_atom": 0, "magnetic_order": "antiferromagnetic"}, "notes_on_the_results": {"notes": ["For the interpolation, each force constant, apart from the dipoles' part, which is summed by Ewald's method, is shared among its pair's periodic images, with weights that fall as the seventh power of their distance, and the shares are then adjusted to meet Born and Huang's conditions of rotational invariance and zero stress. That leaves the modes at the superlattice's own wavevectors as they were calculated.", "There are imaginary modes at 2 of the 6 wavevectors that were calculated. The lowest calculated mode is 33i cm⁻¹ at Γ. It has 60% of its kinetic energy on Br and 39% on O. O moves furthest. So the crystal would distort at 0 K, unless zero-point motion prevents it. Heat can make such a structure stable, which harmonic phonons can't show.", "The sums over the modes don't count as values, since they need every mode to be real. With every imaginary mode, which is 0.2% of all, taken as a real one of the same size, the sums over the zone give a mean frequency of 842 cm⁻¹, a zero-point energy of 156.7 meV per atom, and at 298 K an entropy of 23.2 and a heat capacity of 16.8 J/(K·mol of atoms). The lowest gap in the spectrum runs from 485 to 562 cm⁻¹.", "The forces are those of its calculated antiferromagnetic order at 0 K.", "The dispersion's lines are in the reciprocal axes of the conventional cell, and run from Γ up to the wave that doubles the primitive cell. A point with * is interpolated, which is least sure for the lowest branches, and can make a real mode imaginary, or an imaginary one real. At ζ = 0 the longitudinal modes have their shift for that direction. On a superlattice under 10 Å across, a low mode with * can be off by half or more, as one was in our test of HfVGe."]}, "run_times": {"this_property": ["Our DFT code, r²SCAN+U+rVV10 single point, 76 runs (spin-polarised): from 11 s (18 atoms, 64 k-points) to 42 s (36 atoms, 32 k-points) on 16 vCPUs (Intel Xeon), summing to 28 min.", "Our DFT code, PBEsol+U single point (18 atoms, 36 k-points, spin-polarised): 11 s on 4 vCPUs (Intel Xeon).", "Our DFT code, PBEsol+U relaxation, 2 runs (18 atoms, spin-polarised): 15 s (36 k-points, 10 steps) and 19 s (175 k-points, 2 steps) on 16 vCPUs (Intel Xeon).", "Our DFT code, PBEsol+U single point with band energies, 3 runs (18 atoms, 175 k-points, spin-polarised): from 8 s (bands at 30 k-points) to 13 s (bands at 21 k-points) on 16 vCPUs (Intel Xeon), summing to 32 s.", "Our DFT code, PBEsol+U DFPT permittivity and Born charges with their ground state (18 atoms, 63 k-points, further k-points of its own for the field's response, spin-polarised): 23 s on 16 vCPUs (Intel Xeon).", "phonopy, phonon spectrum and thermal properties from given force constants (9 atoms): 4 s on 4 vCPUs (AMD EPYC).", "phonopy, phonon spectrum and thermal properties from given force constants (9 atoms): 17 s on 1 vCPU (Intel Xeon).", "phonopy, phonon density of states from given force constants (9 atoms): 6 s on 1 vCPU (Intel Xeon).", "phonopy, phonon dispersion from given force constants (9 atoms): 1 s on 1 vCPU (Intel Xeon).", "Together these used 7.9 vCPU-hours."]}}